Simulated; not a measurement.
{"formula": "Nb2PdAl3", "space_group": "P6_3/mmc", "property": "relaxed structure and formation energy", "method": {"name": "r²SCAN", "program": "dft", "known_error": "On alloys and other crystals with few anions or none in our tests, it missed measured formation enthalpies by 0.05 eV per atom and volumes by 1.5% on average. Its competing phases and elements may have used one too. Put on one zero, their energies agreed within 0.13 meV per atom in nine of ten, but about one magnetic run in fifty ended in another state."}, "notes": ["A learned potential took the relaxation's first steps, and DFT finished it. No distortion of lower symmetry was looked for, except any that an order of spins or orbitals brings, so the crystal may be unstable against one.", "The hull is built from a list of measured and predicted phases of these elements, in the same method. Most of those were relaxed by a learned potential and then loosely by DFT, which in a few left the potential's cell as it was.", "In our tests the cohesive energies of 22 transition metals missed by 0.4 eV per atom on average, and a compound carries its elements' errors in proportion.", "The states at the Fermi level are averaged over about 0.1 eV.", "The formation energy is relative to bcc Nb, fcc Pd (ferromagnetic in r²SCAN, unlike the real metal; the moments lower it by about 10 meV per atom) and fcc Al.", "Our list of phases has no other structure of this formula, so none was compared."], "values": {"formation_energy_eV_per_atom": -0.64, "energy_above_hull_meV_per_atom": 0, "cohesive_energy_eV_per_atom": 5.26, "band_gap_eV": 0.0, "states_at_fermi_level_per_eV_per_atom": 0.24, "unenhanced_sommerfeld_coefficient_mJ_per_K2_per_mol_of_atoms": 0.55, "density_g_per_cm3": 6.62, "volume_Å3_per_atom": 15.6, "magnetic_order": "none", "dimensions_of_bonding": 3, "is_polar": false, "nearest_neighbours_Å": {"Pd–Al": 2.52, "Nb–Nb": 2.83}, "neighbours": {"Nb": "4 Nb (1 at 2.83 and 3 at 3.22 Å), 9 Al (3 at 2.95 and 6 at 2.97 Å) and 3 Pd at 3.06 Å", "Pd": "6 Al at 2.52 Å and 6 Nb at 3.06 Å [icosahedron]", "Al": "2 Pd at 2.52 Å, 4 Al (2 at 2.54 and 2 at 2.67 Å) and 6 Nb (2 at 2.95 and 4 at 2.97 Å) [icosahedron]"}, "shortest_distances_of_other_pairs_Å": {"Pd–Pd": 3.98}, "lowest_mixture_of_other_formulas": [{"formula": "Nb2Al", "space_group": "P4_2/mnm", "share_of_atoms": 0.4, "formation_energy_eV_per_atom": -0.349, "structure_is_from": "the Materials Project"}, {"formula": "PdAl", "space_group": "P2_13", "share_of_atoms": 0.333, "formation_energy_eV_per_atom": -0.926, "structure_is_from": "the Materials Project"}, {"formula": "NbAl3", "space_group": "I4/mmm", "share_of_atoms": 0.267, "formation_energy_eV_per_atom": -0.481, "structure_is_from": "the Materials Project"}], "energy_above_that_mixture_meV_per_atom": -64}, "structure": {"cell": {"a": 5.213, "c": 7.952}, "sites": [["Nb", "4f", "1/3", "2/3", 0.0724], ["Pd", "2a", 0, 0, 0], ["Al", "6h", 0.8291, 0.6582, 0.25]], "relaxed_in": "r²SCAN", "before_relaxation": {"source": "a calculated one from the Open Quantum Materials Database", "space_group": "P6_3/mmc", "cell": {"a": 5.239, "c": 7.962}, "sites": [["Nb", "4f", "1/3", "2/3", 0.0734], ["Pd", "2a", 0, 0, 0], ["Al", "6h", 0.8286, 0.6572, 0.25]]}}, "notes_on_the_results": {"notes": ["The relaxed crystal is itself among the listed phases, one from OQMD.", "No lower state came from starting with parallel spins.", "Its electrons could fill whole bands, but these overlap the next by at least 0.96 eV."]}, "run_times": {"relaxation_and_ground_state": ["The learned potential PET-MAD, first guess at the structure, which DFT may not use (12 atoms): 17 s on 4 vCPUs (Intel Xeon).", "r²SCAN single point, 5 runs (12 atoms): from 8 s (245 k-points, light settings) to 18 s (700 k-points) on 4 vCPUs (AMD EPYC), summing to 66 s.", "r²SCAN relaxation (12 atoms, 245 k-points, 5 steps): 7 s on 16 vCPUs (AMD EPYC).", "r²SCAN single point with band energies (12 atoms, 320 k-points, bands at 129 k-points): 9 s on 16 vCPUs (AMD EPYC).", "Together these used 9.8 vCPU-minutes."]}}